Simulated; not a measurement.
{"formula": "NpSnBr6", "space_group": "C2/m", "property": "magnetic ordering temperature, exchange couplings and magnons", "method": {"name": "r²SCAN+rVV10 fit to collinear orders' energies, with a classical Monte Carlo", "program": "The DFT code and UppASD 6.0.2", "known_error": "Our tests had too few crystals with such spins to give its error."}, "notes": ["These values belong to the calculated collinear order, which may well not be the real one, and another order would have others.", "The couplings are from the energies of collinear orders, with the relaxed crystal held. 16 runs were made, in cells of up to 32 atoms. The k-meshes have 12 to 24 points.", "The Curie–Weiss temperature is much rougher than an ordering temperature, and can have the wrong sign where couplings compete.", "With the same couplings, quantum spins S would have mean-field and Curie–Weiss temperatures (S + 1)/S times as large as these classical ones.", "The remaining notes are on the crystal's structure and ground state.", "A partly filled 5f shell has several states in r²SCAN, and a calculation can end in one that is up to 0.1 eV per atom above the lowest, with another gap and another ranking of the magnetic orders.", "The ground state's moments on neptunium are the spins alone, without the orbital moments that spin–orbit coupling brings. The real moments on neptunium, and their order, may be quite different, or they may vanish.", "r²SCAN puts the filled 5f levels of neptunium too high and the empty ones too low, so the real gap may be much wider than r²SCAN's, as it was by 1.5 to 2 eV in our tests of three dioxides.", "r²SCAN+rVV10 can choose the wrong magnetic order, or give one to a crystal that really has none."], "caution": "Some of these results are doubtful; see the notes after them.", "values": {"neel_temperature_K": null}, "structure": {"cell": {"a": 7.113, "b": 11.553, "c": 7.063, "beta": 106.47}, "sites": [["Np", "2a", 0, 0, 0], ["Sn", "2d", 0, 0.5, 0.5], ["Br", "4i", 0.2549, 0, 0.7709], ["Br", "8j", 0.2283, 0.1659, 0.2441]], "relaxed_in": "r²SCAN+rVV10", "starting_structure": "a calculated one from the Alexandria database"}, "ground_state": {"method": "r²SCAN+rVV10", "program": "dft", "energy_above_hull_meV_per_atom": 57, "magnetic_order": "antiferromagnetic"}, "notes_on_the_results": {"notes": ["Because of the f moments of Np, none of the figures below is given as a value.", "They are fitted to E = −Σ J e·e over pairs of unit vectors, so a positive J favours parallel spins. There are 5 couplings, out to 9.0 Å, which take in those of longer bonds. Of the couplings, 1 is too small to tell from none, and taken as none. The fit misses the energies by 0.02 meV per spin, where those energies span 3.8 meV per spin. The spins are Np 3.0 μB, by the orders' net moments. Spin–orbit coupling is left out, and the functional describes the f moments of Np badly, so what follows may be far from the truth. One of the orders lies 1.0 meV per spin below the calculated order.", "The chief couplings in meV, each with the first atom's number of such neighbours and how their spins lie: Np–Np −0.38 (2 at 7.06 Å, parallel), +0.11 (2 at 7.11 Å, opposed), −1.44 (2 at 8.48 Å, opposed), +0.02 (4 at 9.04 Å, half opposed).", "All of one atom's couplings add up to: Np +1.91 meV. In such a sum each counts as positive where it favours this order. In the model, parallel spins lie 2.6 meV per spin above this order, with the structure held.", "Cooled in UppASD, the model ends in another collinear order, 1.0 meV per spin below this order. That gain is 52.0% of the cooled state's energy. In that state the Np–Np pairs at 7.06 Å that are parallel in this order have a mean cosine of −1.00, and the Np–Np pairs at 7.11 Å that are opposed in this order have a mean cosine of +1.00.", "In a classical Monte Carlo (UppASD) the cooled state orders at 8.1 K, against 15 K in mean field. That state isn't the collinear order that was calculated. In one direction the order has next to no stiffness, so the Monte Carlo's figure depends much on the shape of the sample that was simulated, and isn't given as a value. The Curie–Weiss temperature is −13 K for these classical spins."]}, "run_times": {"this_property": ["r²SCAN+rVV10 single point, 14 runs (spin-polarised): from 25 s (16 atoms, 24 k-points) to 2.3 min (32 atoms, 12 k-points) on 16 vCPUs, summing to 15 min.", "r²SCAN+rVV10 single point, 2 runs (16 atoms, 18 k-points, spin-polarised): 2.1 to 2.3 min each on 4 vCPUs (Intel Xeon).", "UppASD, classical Heisenberg Monte Carlo temperature scan with the model's ground state (2 spins and 10 couplings per cell, supercells of some thousands of spins): 22 s on 16 vCPUs (AMD EPYC).", "Together these used 4.4 vCPU-hours."]}}